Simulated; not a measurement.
{"formula": "SbOCl", "space_group": "P2_1/c", "property": "Bader charges", "method": {"name": "r²SCAN, with Bader's analysis of the density", "program": "our DFT code", "known_error": "In our tests on over 100 crystals, our DFT code's and VASP's mean charges of an element differed by 0.01 e in the median, and by about 0.3 e at most, in perchlorates, where our DFT code's match a calculation with all the electrons."}, "notes": ["Sites are numbered by element in the order of the structure's list, and are given only where an element's atoms differ by 0.05 e or more.", "A Bader charge is not an oxidation state: in a salt it's usually smaller, and in an alloy it also counts how the atoms share the space.", "Our own script averages the atoms' charges, and gives any maximum of the density on a bond between two like atoms of a non-metal or metalloid to those atoms.", "The values leave out spin–orbit coupling.", "The remaining notes are on the crystal's structure and ground state.", "The gap in r²SCAN is typically 20 to 30% too narrow, by our tests.", "With spin–orbit coupling a gap in r²SCAN is usually too narrow, so it needn't be nearer the real one than the gap without."], "caution": "The crystal's structure or ground state is in some doubt; see the notes after the results.", "values": {"mean_charges_e": {"Sb": 1.92, "O": -1.28, "Cl": -0.64}, "charges_of_unlike_sites_e": {"Sb1": 1.88, "Sb2": 1.99, "Sb3": 1.87, "Cl1": -0.6, "Cl2": -0.6, "Cl3": -0.72}, "mean_basin_volumes_Å3": {"Sb": 22.5, "O": 14.6, "Cl": 31.8}}, "structure": {"cell": {"a": 8.012, "b": 11.021, "c": 9.644, "beta": 103.63}, "sites": [["Sb", "4e", 0.0287, 0.1677, 0.2344], ["Sb", "4e", 0.2169, 0.5259, 0.0765], ["Sb", "4e", 0.4085, 0.7427, 0.4081], ["O", "4e", 0.0301, 0.067, 0.4077], ["O", "4e", 0.2159, 0.6607, 0.9441], ["O", "4e", 0.2229, 0.6593, 0.2588], ["Cl", "4e", 0.097, 0.1465, 0.867], ["Cl", "4e", 0.3806, 0.598, 0.5883], ["Cl", "4e", 0.395, 0.1089, 0.3496]], "relaxed_in": "r²SCAN", "starting_structure": "a calculated one from the Materials Project"}, "ground_state": {"method": "r²SCAN", "program": "our DFT code", "energy_above_hull_meV_per_atom": 0, "magnetic_order": "none"}, "notes_on_the_results": {"notes": ["The remaining notes are on the crystal's structure and ground state.", "The ground state's band edges weren't searched for again with spin–orbit coupling, so its gap with that may be too wide."]}, "run_times": {"this_property": ["Our DFT code, r²SCAN single point with Bader charges (36 atoms, 48 k-points): 31 s on 16 vCPUs (AMD EPYC)."]}}